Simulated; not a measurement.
{"step": "Ge–Cl + H₂O → Ge–OH + HCl", "site": "a dangling bond on Ge, backed by three O", "place": "3.7 Å into the amorphous GeO₂ from interface 2, Ge(001) under GeO₂", "stack": "GeO₂ on Ge(001)", "series": ["water at one passivated site (at H104, a dangling bond on Ge, backed by three O) in a stack of GeO₂ on Ge(001), by the passivant", "the step X–Cl + H₂O → X–OH + HCl (X is the site's own atom), at the dangling bonds in a stack of GeO₂ on Ge(001)"], "model": "The clean cell has 193 atoms and is 11.4 × 11.4 Å in the plane. It repeats 18 Å of Ge and 11 Å of amorphous GeO₂, with no vacuum. In the plane the Ge has r²SCAN's lattice constant (a = 5.677 Å). The film is one small, fully bonded network of about 3.6 g/cm³, which stands in for the glass. The channel's atoms with one, two and three bonds to O number 4, 4 and 0 at interface 1, and 1, 4 and 3 at interface 2. The cell is one of 48 networks that were annealed by switching bonds under a model of springs, with six H atoms on chosen sorts of site. The learned potential PET-MAD relaxed the lowest, and r²SCAN chose among eight for a low energy, a clean gap, a small field in the channel and a usual density. The cell was aged until 47 anneals and pushes with PET-MAD proposed nothing that r²SCAN put 0.01 eV lower. r²SCAN then relaxed its atoms and its period. A real interface has many local structures, and this is only one.", "method": "Plane-wave PAW DFT in our DFT code, with waves that fade out about a cutoff of 510 eV and end at 561, the one k-point (¼, ¼, ¼) and 0.01 eV of Gaussian smearing. A model of springs sketched routes for this step, with its possible partners and the sides from which they meet. PET-MAD and another learned potential followed those, and proposed 4 routes. The meta-GGA r²SCAN took a single point at each one's top, and relaxed the ends of each, with all atoms free in a fixed lattice. It ran a climbing-image nudged elastic band of five inner images on 2 of them, and the one with about the lowest top is given, with a preference for the named bonds and for low ends. The screened hybrid HSE06 then relaxed that route's ends and band again. The values in the double range-separated hybrid HISS are single points on HSE06's structures. The values in r²SCAN+rVV10 and the GGA RPBE are single points on r²SCAN's structures. The periodic images of each stage's fitted dipole are removed by this study's own model of layered dielectrics. Every functional's start, top and end were solved with a search for lower electronic states. This is one step at one site of one model, and another mechanism can be lower. The energies have no vibrations, tunnelling or temperature.", "known_errors": "Against 10 measured activation energies of H₂'s reaction with dangling bonds and of the H's loss, with zero-point terms, HSE06 was 0.35 eV off on average (16% of their size). That missed our marks, but beat predicting no change between like cases. The others' mean misses were: HISS 0.36 eV (17%), r²SCAN 0.39 eV (18%). At the Si and Ge of a channel, its barriers counted from H₂ in the gas were on average 0.33 eV too low (21%), and its energies to free an H atom 0.48 eV too high (18%). Some of the measured barriers count from H₂ dissolved in the oxide, which could move that first error by 0.1 eV (6%) either way. Those are all in Si, SiGe, SiC or SiO₂, and no other material's, passivant's or step's energy was checked. In 162 cases drawn at random, a wider search from another seed found a top over 0.1 eV lower in r²SCAN for 11, by up to 1.05 eV (65% of its barrier). In 124 cases, VASP's r²SCAN barrier on the same structures differed by 0.01 eV on average (0.9%). A site alone was relaxed once from the clean stack's structure, with no search for lower forms. ", "notes": ["In r²SCAN the program warned that an end may lie above its minimum, which would make the barrier from it too low."], "conventions": "The reaction energy is the end's less the start's. Each is this route's own local minimum, with the reactants or the products side by side, and their lowest form can lie well under it. Atoms keep their numbers in the clean stack, but for added ones and the site's own H, which follow those, and z runs across the layers. Each near atom is given in one periodic image, so a bond may cross the cell's edge. An IAO charge is an atom's charge in our DFT code's intrinsic atomic orbitals.", "bonds_in_HSE06": {"broken": ["Ge103–Cl194", "O195–H197"], "formed": ["Ge103–O195", "Cl194–H197"]}, "barrier_eV": {"HSE06": 0.66, "HISS": 0.72, "r²SCAN": 0.64, "r²SCAN+rVV10": 0.65, "RPBE": 0.57}, "reverse_barrier_eV": {"HSE06": 1.08, "HISS": 1.15, "r²SCAN": 0.94, "r²SCAN+rVV10": 0.9, "RPBE": 1.2}, "reaction_energy_eV": {"HSE06": -0.42, "HISS": -0.43, "r²SCAN": -0.3, "r²SCAN+rVV10": -0.25, "RPBE": -0.64}, "eV over the neutral passivated site alone and H₂O in the gas": {"start": {"HSE06": 0.21, "HISS": 0.22, "r²SCAN": -0.08, "r²SCAN+rVV10": -0.3, "RPBE": 0.58}, "top": {"HSE06": 0.87, "HISS": 0.94, "r²SCAN": 0.57, "r²SCAN+rVV10": 0.35, "RPBE": 1.15}, "end": {"HSE06": -0.2, "HISS": -0.21, "r²SCAN": -0.38, "r²SCAN+rVV10": -0.55, "RPBE": -0.05}}, "agreement_of_the_functionals": {"spread_of_the_barrier": "0.15 eV, or 23% of HSE06's barrier", "all_give_the_reaction_energy_one_sign": true}, "paths": {"HSE06": {"distance_along_it_angstrom": [0.0, 2.39, 5.8, 8.32, 10.43, 13.29, 16.19], "uncorrected_energy_eV": [0.0, 0.1, 0.39, 0.5, 0.66, -0.03, -0.42], "lengths_angstrom": {"Ge103–Cl194": [2.1, 2.11, 2.23, 3.04, 3.51, 4.83, 5.72], "Ge103–O195": [3.67, 2.92, 2.01, 1.89, 1.81, 1.74, 1.73], "Cl194–H197": [2.46, 2.57, 2.45, 2.77, 1.57, 1.29, 1.3], "O195–H197": [0.96, 0.97, 0.99, 1.05, 1.16, 2.21, 3.46]}}, "r²SCAN": {"distance_along_it_angstrom": [0.0, 2.06, 5.01, 8.09, 10.23, 13.28, 16.08], "uncorrected_energy_eV": [0.0, 0.12, 0.39, 0.48, 0.64, 0.02, -0.3], "lengths_angstrom": {"Ge103–Cl194": [2.11, 2.11, 2.2, 2.92, 3.5, 4.9, 5.72], "Ge103–O195": [3.64, 3.08, 2.07, 1.9, 1.81, 1.75, 1.73], "Cl194–H197": [2.42, 2.51, 2.46, 2.74, 1.56, 1.29, 1.3], "O195–H197": [0.97, 0.97, 0.97, 1.07, 1.19, 2.27, 3.45]}}}, "hydrogen's_vibrations_in_r²SCAN": {"moving_atoms_with_all_others_held": ["H197"], "harmonic_modes_per_cm": {"start": [485, 1098, 3583], "top": [776, 1043, 1264], "end": [435, 467, 2632]}, "note": "The top's unstable mode needs atoms that are held here, so it isn't among these, and the top's zero-point term keeps a mode too many.", "zero_point_energy_to_add_eV": {"barrier": {"H": -0.129, "D": -0.091}, "reverse_barrier": {"H": -0.028, "D": -0.02}, "reaction_energy": {"H": -0.101, "D": -0.072}}}, "rates": {"about": "Estimates as (kT/h) exp(−barrier/kT), with any zero-point term above, and with no entropy or tunnelling. They are for atoms that already lie as at that end, so the supply of a reactant isn't in them. A barrier under 0.15 eV has none, nor has a path with no top between its ends, or an end that is held or that lies over a dip. The isotope ratio is from the harmonic partition functions of the modes above. An error of 0.1 eV is a factor of 18 at 125 °C, and of 6 at 400 °C.", "forward at 125 °C": {"log10_per_second": {"HSE06": 6.2, "HISS": 5.4, "r²SCAN": 6.5, "r²SCAN+rVV10": 6.3, "RPBE": 7.3}, "spread_in_decades": 1.9, "rate_over_that_with_D_for_every_moving_H": 3.1}, "forward at 400 °C": {"log10_per_second": {"HSE06": 9.2, "HISS": 8.7, "r²SCAN": 9.3, "r²SCAN+rVV10": 9.2, "RPBE": 9.8}, "spread_in_decades": 1.1, "rate_over_that_with_D_for_every_moving_H": 1.8}, "reverse at 125 °C": {"log10_per_second": {"HSE06": -0.4, "HISS": -1.3, "r²SCAN": 1.4, "r²SCAN+rVV10": 1.9, "RPBE": -1.9}, "spread_in_decades": 3.8, "rate_over_that_with_D_for_every_moving_H": 1.5}, "reverse at 400 °C": {"log10_per_second": {"HSE06": 5.3, "HISS": 4.7, "r²SCAN": 6.3, "r²SCAN+rVV10": 6.6, "RPBE": 4.4}, "spread_in_decades": 2.2, "rate_over_that_with_D_for_every_moving_H": 1.3}}, "electrons_in_HSE06": {"gap of Ge, eV": 0.67, "start": {"iao_charges": {"Cl194": -0.23, "O195": -0.74, "H196": 0.38, "H197": 0.39, "Ge103": 1.5}}, "top": {"iao_charges": {"Cl194": -0.42, "O195": -0.69, "H196": 0.42, "H197": 0.31, "Ge103": 1.69}, "localised orbitals over the valence edge of Ge": [{"eV": -3.15, "spin": "both", "filling": 1.0, "largest_shares": {"Cl194": 0.41, "H197": 0.12, "O195": 0.11}}, {"eV": -2.57, "spin": "both", "filling": 1.0, "largest_shares": {"Cl194": 0.34, "O157": 0.06}}]}, "end": {"iao_charges": {"Cl194": -0.21, "O195": -0.82, "H196": 0.4, "H197": 0.24, "Ge103": 1.67}, "localised orbitals over the valence edge of Ge": [{"eV": -2.98, "spin": "both", "filling": 1.0, "largest_shares": {"Cl194": 0.3}}]}}, "ends_in_HSE06": {"start": [{"atom": "Cl194", "bonds_angstrom": {"Ge103": 2.103}}, {"atom": "O195", "bonds_angstrom": {"H197": 0.964, "H196": 0.972}, "bond_angles_degrees": [108.2]}, {"atom": "H196", "bonds_angstrom": {"O195": 0.972}}, {"atom": "H197", "bonds_angstrom": {"O195": 0.964}}, {"atom": "Ge103", "bonds_angstrom": {"O177": 1.724, "O152": 1.733, "O142": 1.754, "Cl194": 2.103}, "bond_angles_degrees": [105.8, 106.8, 107.3, 108.5, 111.0, 117.1]}], "end": [{"atom": "Cl194", "bonds_angstrom": {"H197": 1.296}}, {"atom": "O195", "bonds_angstrom": {"H196": 0.97, "Ge103": 1.728}, "bond_angles_degrees": [122.8]}, {"atom": "H196", "bonds_angstrom": {"O195": 0.97}}, {"atom": "H197", "bonds_angstrom": {"Cl194": 1.296}}, {"atom": "Ge103", "bonds_angstrom": {"O177": 1.719, "O195": 1.728, "O152": 1.741, "O142": 1.761}, "bond_angles_degrees": [103.9, 105.8, 105.8, 108.5, 115.3, 117.0]}]}, "near_atoms_in_HSE06_angstrom": {"start": {"H197": [0.12, -1.77, 2.23], "O195": [-0.13, -2.48, 2.84], "Cl194": [0.61, -0.51, 0.17], "H196": [-0.74, -3.07, 2.36], "Ge103": [0.62, -2.4, -0.76], "O149": [1.48, 1.46, 1.65], "O159": [-2.52, -1.19, 0.8], "O142": [-1.04, -2.9, -1.01], "O152": [1.45, -2.18, -2.26], "Ge108": [-2.37, -1.75, -0.85], "O160": [-0.48, 0.12, 3.2], "Ge100": [0.33, 1.65, 2.95], "Ge116": [2.24, 2.66, 0.65], "O138": [1.63, 0.76, -2.87], "O140": [3.24, 1.81, -0.48], "O176": [-0.85, 2.77, 2.29], "Ge114": [2.39, -0.8, -2.77], "O177": [1.31, -3.51, 0.36], "O157": [-1.99, -0.33, -1.75], "Ge123": [-3.17, -2.18, 2.07], "Ge112": [-2.42, 0.06, -3.37], "O162": [-2.27, -3.72, 1.92], "Ge5": [-1.35, -0.81, 4.43], "Ge130": [2.68, -3.65, 1.42], "O143": [2.38, -3.56, 3.14], "O154": [-2.78, -1.56, 3.65], "O155": [-3.11, 1.66, -3.28], "H106": [-5.11, 2.0, -1.41], "O191": [-0.44, -5.58, 0.54], "Ge113": [-2.08, -5.22, 1.03], "O184": [-3.47, 2.66, 3.36], "Ge8": [1.3, -3.98, 4.48], "O105": [-5.66, 1.32, -1.81], "Ge14": [0.11, -2.25, 5.81], "O136": [-4.4, 4.27, -1.63], "O174": [0.07, -5.2, 3.97]}, "top, those over 0.1 Å from the start": {"H197": [0.0, 0.0, 0.0], "O195": [0.64, -0.83, 0.5], "Cl194": [-1.02, 0.84, -0.86], "H196": [0.37, -0.9, 1.43], "Ge103": [0.56, -2.28, -0.59], "O149": [1.39, 1.42, 1.59], "O159": [-2.59, -1.0, 0.9], "O142": [-1.1, -2.67, -0.84], "O152": [1.2, -1.81, -2.11], "Ge108": [-2.51, -1.62, -0.74], "O160": [-0.31, -0.12, 3.13], "Ge100": [0.32, 1.54, 2.95], "O138": [1.76, 0.87, -2.93], "O140": [3.11, 1.65, -0.48], "O176": [-0.99, 2.56, 2.4], "O177": [1.45, -3.49, 0.22], "O157": [-2.94, -0.93, -2.26], "Ge112": [-2.52, 0.07, -3.58], "O162": [-2.17, -3.63, 1.93], "Ge130": [2.57, -3.65, 1.54], "O143": [1.79, -3.16, 3.03], "O154": [-2.67, -1.62, 3.7], "H106": [-4.9, 1.29, -1.74], "O191": [-0.38, -5.49, 0.53], "Ge113": [-2.01, -5.15, 1.09], "O184": [-3.6, 2.78, 3.38], "O105": [-5.8, 1.6, -1.61]}, "end, those over 0.1 Å from the start": {"H197": [-2.55, 1.21, -0.52], "O195": [0.47, -0.47, -0.3], "Cl194": [-3.22, 2.03, 0.23], "H196": [0.84, -0.1, 0.52], "Ge103": [0.59, -2.14, -0.71], "O149": [1.4, 1.27, 1.51], "O142": [-1.03, -2.75, -1.04], "O160": [-0.37, -0.08, 3.2], "Ge100": [0.37, 1.49, 2.93], "Ge116": [2.19, 2.56, 0.6], "O176": [-0.84, 2.63, 2.37], "O177": [1.26, -3.19, 0.47], "O157": [-2.13, -0.2, -1.7], "Ge123": [-3.05, -2.2, 2.12], "O162": [-2.12, -3.69, 2.09], "Ge130": [2.54, -3.58, 1.56], "O143": [1.98, -3.19, 3.17], "H106": [-4.95, 1.7, -1.21], "O191": [-0.3, -5.51, 0.59], "Ge113": [-1.93, -5.13, 1.13], "O136": [-4.38, 4.43, -1.5]}}, "other_routes_in_r²SCAN": ["Its top lies 0.03 eV under the given one's, and in it Ge130–O195 also breaks."], "run_times": ["r²SCAN relaxation in our DFT code (193 atoms): 119 s on 16 vCPUs (AMD EPYC).", "r²SCAN single point with a search for lower states in our DFT code, 5 runs (193 to 196 atoms): 159 to 667 s each on 16 vCPUs (AMD EPYC, Intel Xeon).", "sketches of the reaction's routes from a model of springs: 6 s on 2 vCPUs (AMD EPYC).", "searches for saddles and their ends with a learned potential, and not DFT (196 atoms): 41 s on one shared H100.", "r²SCAN single point in our DFT code, 4 runs (196 atoms): 59 to 122 s each on 16 vCPUs (AMD EPYC, AMD EPYC 9755, Intel Xeon).", "r²SCAN relaxation of a reaction's end in our DFT code, 9 runs (193 to 196 atoms): 138 to 450 s each on 16 vCPUs (AMD EPYC, AMD EPYC 9755, Intel Xeon).", "search of the reaction's routes with the learned potential PET-MAD (196 atoms): 750 s on 16 vCPUs (Intel Xeon).", "r²SCAN elastic band in our DFT code, 2 runs (196 atoms): 1,918 to 2,059 s each on 32 vCPUs (AMD EPYC 9755, Intel Xeon).", "HSE06 relaxation in our DFT code (193 atoms): 317 s on 32 vCPUs (AMD EPYC).", "HSE06 single point with a search for lower states in our DFT code (193 atoms): 48 s on one H200.", "HSE06 relaxation of a reaction's end in our DFT code, 2 runs (196 atoms): 237 to 328 s each on 32 vCPUs (AMD EPYC).", "HSE06 elastic band in our DFT code (196 atoms): 9,338 s on 32 vCPUs (Intel Xeon).", "HSE06 single point with a search for lower states in our DFT code, 4 runs (193 to 196 atoms): 43 to 46 s each on one H100.", "HSE06 relaxation of a reaction's end in our DFT code (193 atoms): 18 s on one H100.", "HISS single point with a search for lower states in our DFT code, 4 runs (193 to 196 atoms): 57 to 60 s each on one H100.", "HISS single point with a search for lower states in our DFT code (193 atoms): 60 s on one H200.", "RPBE single point with a search for lower states in our DFT code, 5 runs (193 to 196 atoms): 149 to 247 s each on 16 vCPUs (AMD EPYC, Intel Xeon).", "r²SCAN+rVV10 single point with a search for lower states in our DFT code, 5 runs (193 to 196 atoms): 178 to 313 s each on 16 vCPUs (AMD EPYC, Intel Xeon, Intel Xeon 6975P-C).", "r²SCAN displacements of hydrogen in our DFT code, 3 runs (196 atoms): 346 to 587 s each on 16 vCPUs (AMD EPYC 9755, Intel Xeon 6975P-C, Intel Xeon Platinum 8488C)."]}